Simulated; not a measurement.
{"formula": "CuTaO3", "space_group": "C2/m", "property": "elastic stiffness", "method": {"name": "r²SCAN, from the stresses under strains of about 1% with the atoms relaxed, at 0 K", "program": "dft", "known_error": "In our tests of r²SCAN on semiconductors and insulators without moments, the bulk modulus was typically 6% from the measured one (167 crystals), and the shear modulus 4%, mostly too high (57)."}, "notes": ["The constants are the independent ones, in Voigt's notation, with x along a and y in the plane of a and b.", "The first three moduli are a polycrystal's, as Hill's means of Reuss's and Voigt's bounds, and they give the sound speeds and the Debye temperature. The hydrostatic bulk modulus is a single crystal's, in the limit of zero pressure. The minimum conductivity is Cahill's estimate of what vibrations alone would carry in the same solid fully disordered, at high temperature, and isn't the crystal's.", "An elastically stable crystal can still have unstable vibrations.", "The values leave out spin–orbit coupling.", "The remaining notes are on the crystal's structure and ground state.", "r²SCAN binds monovalent Cu in oxides too weakly against divalent Cu and the metal, by about 0.1 eV for each Cu atom in our test against measurement. So it makes Cu₂O unstable against CuO and Cu, though the real one is stable.", "r²SCAN puts Cu's and Ag's filled d levels too high, so such a compound's gap is typically 0.8 to 1.5 eV too narrow, and can close."], "caution": "Some of these results are doubtful; see the notes after them.", "structure": {"cell": {"a": 9.523, "b": 8.534, "c": 6.762, "beta": 90.21}, "sites": [["Cu", "4g", 0, 0.1542, 0], ["Cu", "4i", 0.2187, 0, 0.2034], ["Ta", "4h", 0, 0.2005, 0.5], ["Ta", "4i", 0.252, 0, 0.7294], ["O", "4i", 0.1287, 0, 0.4431], ["O", "4i", 0.3185, 0, 0.9793], ["O", "8j", 0.0958, 0.1631, 0.7588], ["O", "8j", 0.1312, 0.3386, 0.3915]], "relaxed_in": "r²SCAN", "starting_structure": "a calculated one from the Materials Project"}, "values": {"bulk_modulus_GPa": 62.2, "shear_modulus_GPa": 31.6, "young_modulus_GPa": 81.2, "poisson_ratio": 0.28, "elastically_stable": true, "elastic_constants_GPa": {"C11": 124, "C12": 47.4, "C13": 58.1, "C22": 110, "C23": 42.4, "C33": 194, "C44": 20.5, "C55": 49.9, "C66": 26.2, "C15": -33.1, "C25": -19.9, "C35": -73.0, "C46": -7.7}, "density_g_per_cm3": 7.07, "hydrostatic_bulk_modulus_GPa": 43.9, "bulk_modulus_bounds_GPa": [43.9, 80.4], "shear_modulus_bounds_GPa": [25.3, 38.0], "universal_anisotropy_index": 3.3, "bulk_over_shear_modulus": 1.96, "young_moduli_along_x_y_z_GPa": [90.7, 89.8, 84.7], "linear_compressibilities_along_x_y_z_per_TPa": [6.75, 6.24, 9.82], "longitudinal_sound_speed_km_per_s": 3.84, "transverse_sound_speed_km_per_s": 2.12, "mean_sound_speed_km_per_s": 2.36, "debye_temperature_K": 293, "minimum_lattice_thermal_conductivity_W_per_m_K": 0.78}, "ground_state": {"method": "r²SCAN", "program": "dft", "energy_above_hull_meV_per_atom": 42, "magnetic_order": "none"}, "notes_on_the_results": {"notes": ["The crystal is so anisotropic that its polycrystal's moduli are only a rough guide.", "The remaining notes are on the crystal's structure and ground state.", "Learned potentials relaxed some other structures of this formula and put them higher, and DFT didn't calculate them, so one may still be lower."]}, "run_times": {"this_property": ["r²SCAN relaxation in a fixed cell for the elastic constants, 8 runs (20 atoms, 72 k-points): from 9 s (2 steps) to 26 s (5 steps) on 16 vCPUs, summing to 2.6 min.", "r²SCAN relaxation in a fixed cell for the elastic constants (20 atoms, 72 k-points, 5 steps): 4 s on one H100 GPU.", "Together these used 42 vCPU-minutes and 4 s of an H100."]}}